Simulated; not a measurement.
{"material": "CuAu(101) on Sr-ended SrZrO₃(010) (orthorhombic perovskite structure)", "family": "metal films on oxides and halides", "design": {"metal": "CuAu(101)", "substrate": "SrZrO3(010):Sr"}, "interface": "CuAu(101) on Sr-ended SrZrO₃(010) (orthorhombic perovskite structure)", "metal_structure": "L1₀", "model": "A clean film on a clean face, at 0 K. It is strained to a common cell with at least six of its atoms to a layer, and never to a smaller one or a multiple of that, even where the two lattices match, so it usually meets the face at many different sites. The work of adhesion is the work to part them, or twice the metal's surface energy if that is less. The contact angle follows from it by the Young–Dupré equation.", "method": "r²SCAN+rVV10 with PAW at 450 eV, in the DFT code. The learned potential PET-MAD searched for the face's reconstruction and the film's placing, and DFT relaxed the lowest that it found, with the ceramic's lower half held and the film's outer layers rigid. There is no dipole correction. Each material's crystal and surface energy, and an insulator's band edges, were calculated once beforehand, and aren't among this design's timed runs.", "check_against_measurements": {"summary": "The work of adhesion was compared with published wetting, mostly read at second hand (Harding 1970, Ogino 1973, Li 1992, Gladkikh 2015, and others). Nearly all is of liquid drops, whose works were divided by 0.78, the median ratio of the liquids' measured tensions to the calculated surface energies. On 46 pairs, changes were 0.73 J/m² off, against 0.84 for predicting none, but changes of substrate alone were no better than predicting none, and Fe, Co and Ni on silica came out about 1 J/m² too low. So the least change is supported only for a change of metal. A single contact angle, fitted to all pairs, does better, at 0.60. Pairs that reacted in the laboratory were left out, though some are allowed here, such as Ti on MgO. The angle was not scored, and the height and the barrier are unchecked. Three pairs that were found later, on Y₂O₃ and BaTiO₃, were missed by 0.4 to 0.6 J/m², and leave those figures nearly as they are. Only 16 of the listed crystals were compared, so the rest are unchecked, as are films of Sb, Bi and compounds.", "properties": {"work of adhesion": {"bar": "missed, with an error in a change of 0.73 J/m² where at most 0.45 was allowed, and 73% of signs right where 80% were needed", "least_change_taken_as_resolved": "0.8 J/m²"}}, "failed": {"a work of adhesion's change between two substrates": "an error in a change of 0.68 J/m², against a bar of 0.45 and 0.60 for predicting no change"}}, "warnings": ["This face's ending names its highest atoms, or an ionic crystal's highest cation, which needn't make up its whole outer plane.", "The film is perfectly ordered, and none of its elements is let gather at a face. Its contact angle is only formal."], "work_of_adhesion_J_per_m2": 0.91, "work_to_part_J_per_m2": 0.91, "work_to_part_before_sides_relax_J_per_m2": 1.15, "work_to_part_by_PET_MAD_J_per_m2": 0.64, "given_back_as_sides_relax_J_per_m2": {"film": 0.19, "ceramic": 0.06}, "contact_angle_degrees": 111, "metal_surface_energy_J_per_m2": 1.41, "ceramic_surface_energy_mean_of_both_faces_J_per_m2": 1.45, "first_layer_above_highest_ceramic_atom_angstrom": 2.69, "first_layer_to_nearest_ceramic_atom": {"Au–Sr": {"least_angstrom": 3.35, "mean_angstrom": 3.39, "film_atoms": 8, "film_atoms_near_the_least": 8, "near_means_within_angstrom": 0.35}, "Au–O": {"least_angstrom": 3.12, "mean_angstrom": 3.36, "film_atoms": 8, "film_atoms_near_the_least": 5, "near_means_within_angstrom": 0.35}, "Au–Zr": {"least_angstrom": 5.1, "mean_angstrom": 5.12, "film_atoms": 8, "film_atoms_near_the_least": 8, "near_means_within_angstrom": 0.35}, "Cu–Sr": {"least_angstrom": 3.13, "mean_angstrom": 3.34, "film_atoms": 8, "film_atoms_near_the_least": 6, "near_means_within_angstrom": 0.35}, "Cu–O": {"least_angstrom": 1.9, "mean_angstrom": 3.09, "film_atoms": 8, "film_atoms_near_the_least": 2, "near_means_within_angstrom": 0.35}, "Cu–Zr": {"least_angstrom": 3.99, "mean_angstrom": 5.0, "film_atoms": 8, "film_atoms_near_the_least": 2, "near_means_within_angstrom": 0.35}}, "in_the_top_angstrom_of_a_cell_of_the_bare_face": "2 O and 2 Sr", "area_angstrom2": 100.9, "film_principal_strains": [0.015, -0.037], "angle_as_laid_between_film_shortest_in_plane_bond_and_face_shortest_repeat_degrees": 33.5, "k_mesh": [5, 2, 1], "electron_barrier_with_HSE06_edges_eV": 3.07, "ceramic_HSE06_gap_on_its_mesh_eV": 5.34, "barrier_range_over_the_middle_atoms_eV": 0.69, "barrier_definition": "The bulk's HSE06 conduction edge, lined up on the electrostatic potential at the slab's middle atoms, less the slab's r²SCAN+rVV10 Fermi level. The range is the span of those atoms' line-ups. That span is between single sites of a thin, relaxed slab, and isn't the mean's error. In 173 test designs the innermost atoms alone moved the mean by at most about 0.25 eV.", "bulk_HSE06_and_r2SCAN_edges_seconds_on_16_CPUs": 61, "crystals": ["SrZrO₃ is indexed in Pnma, with a = 5.824 Å, b = 8.187 Å, c = 5.776 Å, as DFT relaxed it. It started from the Crystallography Open Database's entry 1528398, which PET-MAD relaxed first.", "CuAu is indexed in P4/mmm, with a = 2.845 Å, c = 3.533 Å, as DFT relaxed it. It started from the Crystallography Open Database's entry 9004223, which PET-MAD relaxed first."], "structure_relaxed_by_PET_MAD": {"cell_angstrom": [[5.776, 0.0, 0.0], [0.0, 17.473, 0.0], [0.0, 0.0, 27.001]], "elements": ["Sr", "Sr", "Sr", "Sr", "Sr", "Sr", "O", "O", "O", "O", "O", "O", "O", "O", "O", "O", "O", "O", "Zr", "Zr", "Zr", "Zr", "Zr", "Zr", "O", "O", "O", "O", "O", "O", "Sr", "Sr", "Sr", "Sr", "Sr", "Sr", "O", "O", "O", "O", "O", "O", "O", "O", "O", "O", "O", "O", "Zr", "Zr", "Zr", "Zr", "Zr", "Zr", "O", "O", "O", "O", "O", "O", "Cu", "Cu", "Cu", "Cu", "Cu", "Cu", "Cu", "Cu", "Au", "Au", "Au", "Au", "Au", "Au", "Au", "Au", "Cu", "Cu", "Cu", "Cu", "Cu", "Cu", "Cu", "Cu", "Au", "Au", "Au", "Au", "Au", "Au", "Au", "Au", "Cu", "Cu", "Cu", "Cu", "Cu", "Cu", "Cu", "Cu", "Au", "Au", "Au", "Au", "Au", "Au", "Au", "Au", "Cu", "Cu", "Cu", "Cu", "Cu", "Cu", "Cu", "Cu", "Au", "Au", "Au", "Au", "Au", "Au", "Au", "Au"], "positions_angstrom": [[2.948, 17.232, 11.798], [2.949, 5.619, 11.771], [2.963, 11.5, 11.776], [5.715, 14.355, 11.77], [5.702, 2.764, 11.776], [5.72, 8.49, 11.796], [3.277, 14.69, 11.826], [3.27, 3.114, 11.838], [3.204, 8.818, 11.937], [5.397, 11.852, 11.837], [5.468, 0.083, 11.938], [5.389, 5.948, 11.826], [1.713, 12.839, 10.093], [1.719, 1.178, 10.125], [1.702, 7.027, 10.104], [1.187, 15.762, 10.101], [1.178, 4.102, 10.093], [1.173, 9.916, 10.127], [2.892, 14.542, 9.864], [2.884, 2.904, 9.882], [2.867, 8.724, 9.861], [0.022, 17.461, 9.859], [-0.004, 5.806, 9.863], [0.006, 11.64, 9.881], [4.095, 16.286, 9.56], [4.085, 4.614, 9.507], [4.06, 10.439, 9.595], [4.581, 13.351, 9.509], [4.608, 1.704, 9.596], [4.572, 7.55, 9.563], [2.927, 11.829, 7.75], [2.927, 0.181, 7.75], [2.927, 6.005, 7.75], [5.737, 14.741, 7.75], [5.737, 3.093, 7.75], [5.737, 8.917, 7.75], [2.453, 14.451, 7.75], [2.453, 2.802, 7.75], [2.453, 8.626, 7.75], [0.435, 17.363, 7.75], [0.435, 5.714, 7.75], [0.435, 11.539, 7.75], [4.432, 13.195, 6.087], [4.432, 1.547, 6.087], [4.432, 7.371, 6.087], [4.231, 16.108, 6.086], [4.231, 4.459, 6.086], [4.231, 10.283, 6.086], [0.062, 0.031, 5.811], [0.062, 5.855, 5.811], [0.062, 11.68, 5.811], [2.826, 14.592, 5.811], [2.826, 2.943, 5.811], [2.826, 8.767, 5.811], [1.296, 15.87, 5.501], [1.296, 4.221, 5.501], [1.296, 10.045, 5.501], [1.592, 12.957, 5.5], [1.592, 1.309, 5.5], [1.592, 7.133, 5.5], [5.842, 21.746, 14.872], [5.743, 17.35, 13.864], [5.825, 12.958, 14.845], [5.817, 26.091, 14.915], [2.879, 21.692, 14.841], [2.904, 17.352, 14.916], [2.873, 13.014, 14.874], [2.933, 26.088, 13.866], [4.353, 23.917, 14.742], [4.357, 19.502, 14.773], [4.355, 15.18, 14.744], [4.354, 28.235, 14.764], [7.288, 23.957, 14.719], [7.207, 19.467, 14.741], [7.194, 15.224, 14.714], [7.28, 28.212, 14.754], [5.811, 23.749, 17.004], [5.798, 19.381, 17.028], [5.797, 14.988, 17.0], [5.803, 28.091, 17.024], [2.921, 23.724, 17.001], [2.907, 19.355, 17.023], [2.901, 15.012, 17.002], [2.924, 28.118, 17.028], [4.357, 21.551, 17.061], [4.391, 17.181, 17.035], [4.359, 12.817, 17.064], [4.329, 25.916, 17.032], [7.252, 21.548, 17.087], [7.204, 17.183, 17.041], [7.241, 12.809, 17.088], [7.292, 25.92, 17.041], [5.804, 21.356, 19.285], [5.804, 16.988, 19.285], [5.804, 12.62, 19.285], [5.804, 25.724, 19.285], [2.916, 21.356, 19.285], [2.916, 16.988, 19.285], [2.916, 12.62, 19.285], [2.916, 25.724, 19.285], [4.36, 23.54, 19.286], [4.36, 19.172, 19.286], [4.36, 14.804, 19.286], [4.36, 27.908, 19.286], [7.248, 23.54, 19.286], [7.248, 19.172, 19.286], [7.248, 14.804, 19.286], [7.248, 27.908, 19.286], [5.804, 23.075, 21.501], [5.804, 18.706, 21.501], [5.804, 14.338, 21.501], [5.804, 27.443, 21.501], [2.916, 23.075, 21.501], [2.916, 18.706, 21.501], [2.916, 14.338, 21.501], [2.916, 27.443, 21.501], [4.36, 20.891, 21.502], [4.36, 16.522, 21.502], [4.36, 12.154, 21.502], [4.36, 25.259, 21.502], [7.248, 20.891, 21.502], [7.248, 16.522, 21.502], [7.248, 12.154, 21.502], [7.248, 25.259, 21.502]]}, "structure_relaxed_by_DFT": {"cell_angstrom": [[5.776, 0.0, 0.0], [0.0, 17.473, 0.0], [0.0, 0.0, 27.001]], "elements": ["Sr", "Sr", "Sr", "Sr", "Sr", "Sr", "O", "O", "O", "O", "O", "O", "O", "O", "O", "O", "O", "O", "Zr", "Zr", "Zr", "Zr", "Zr", "Zr", "O", "O", "O", "O", "O", "O", "Sr", "Sr", "Sr", "Sr", "Sr", "Sr", "O", "O", "O", "O", "O", "O", "O", "O", "O", "O", "O", "O", "Zr", "Zr", "Zr", "Zr", "Zr", "Zr", "O", "O", "O", "O", "O", "O", "Cu", "Cu", "Cu", "Cu", "Cu", "Cu", "Cu", "Cu", "Au", "Au", "Au", "Au", "Au", "Au", "Au", "Au", "Cu", "Cu", "Cu", "Cu", "Cu", "Cu", "Cu", "Cu", "Au", "Au", "Au", "Au", "Au", "Au", "Au", "Au", "Cu", "Cu", "Cu", "Cu", "Cu", "Cu", "Cu", "Cu", "Au", "Au", "Au", "Au", "Au", "Au", "Au", "Au", "Cu", "Cu", "Cu", "Cu", "Cu", "Cu", "Cu", "Cu", "Au", "Au", "Au", "Au", "Au", "Au", "Au", "Au"], "positions_angstrom": [[2.93, 17.203, 11.737], [2.954, 5.627, 11.728], [2.968, 11.531, 11.736], [5.711, 14.362, 11.727], [5.696, 2.791, 11.737], [5.731, 8.476, 11.741], [3.27, 14.648, 11.82], [3.266, 3.139, 11.833], [3.214, 8.815, 11.937], [5.399, 11.871, 11.833], [5.449, 0.077, 11.937], [5.396, 5.919, 11.823], [1.703, 12.846, 10.069], [1.698, 1.195, 10.137], [1.679, 7.047, 10.106], [1.214, 15.788, 10.112], [1.184, 4.111, 10.072], [1.187, 9.929, 10.134], [2.892, 14.534, 9.84], [2.88, 2.906, 9.869], [2.863, 8.73, 9.831], [0.025, 17.467, 9.831], [-0.003, 5.799, 9.844], [0.008, 11.642, 9.868], [4.111, 16.27, 9.572], [4.09, 4.607, 9.511], [4.073, 10.428, 9.603], [4.575, 13.342, 9.507], [4.588, 1.69, 9.604], [4.556, 7.536, 9.574], [2.927, 11.829, 7.75], [2.927, 0.181, 7.75], [2.927, 6.005, 7.75], [5.737, 14.741, 7.75], [5.737, 3.093, 7.75], [5.737, 8.917, 7.75], [2.453, 14.451, 7.75], [2.453, 2.802, 7.75], [2.453, 8.626, 7.75], [0.435, 17.363, 7.75], [0.435, 5.714, 7.75], [0.435, 11.539, 7.75], [4.432, 13.195, 6.087], [4.432, 1.547, 6.087], [4.432, 7.371, 6.087], [4.231, 16.108, 6.086], [4.231, 4.459, 6.086], [4.231, 10.283, 6.086], [0.062, 0.031, 5.811], [0.062, 5.855, 5.811], [0.062, 11.68, 5.811], [2.826, 14.592, 5.811], [2.826, 2.943, 5.811], [2.826, 8.767, 5.811], [1.296, 15.87, 5.501], [1.296, 4.221, 5.501], [1.296, 10.045, 5.501], [1.592, 12.957, 5.5], [1.592, 1.309, 5.5], [1.592, 7.133, 5.5], [5.839, 21.853, 14.78], [5.729, 17.446, 13.817], [5.828, 13.059, 14.763], [5.816, 26.2, 14.855], [2.882, 21.793, 14.761], [2.902, 17.464, 14.856], [2.87, 13.119, 14.78], [2.949, 26.184, 13.823], [4.348, 24.02, 14.694], [4.37, 19.599, 14.738], [4.362, 15.28, 14.704], [4.34, 28.332, 14.73], [7.293, 24.056, 14.673], [7.196, 19.561, 14.69], [7.19, 15.328, 14.671], [7.287, 28.306, 14.696], [5.81, 23.795, 16.915], [5.799, 19.428, 16.965], [5.797, 15.036, 16.94], [5.805, 28.136, 16.938], [2.919, 23.773, 16.938], [2.903, 19.4, 16.938], [2.898, 15.058, 16.917], [2.917, 28.163, 16.964], [4.355, 21.597, 16.962], [4.384, 17.227, 16.955], [4.356, 12.862, 16.961], [4.33, 25.962, 16.954], [7.249, 21.59, 16.988], [7.203, 17.226, 16.962], [7.239, 12.85, 16.989], [7.286, 25.963, 16.962], [5.8, 21.297, 19.168], [5.8, 16.929, 19.168], [5.8, 12.561, 19.168], [5.8, 25.666, 19.168], [2.912, 21.297, 19.168], [2.912, 16.929, 19.168], [2.912, 12.561, 19.168], [2.912, 25.666, 19.168], [4.356, 23.482, 19.168], [4.356, 19.113, 19.168], [4.356, 14.745, 19.168], [4.356, 27.85, 19.168], [7.244, 23.482, 19.168], [7.244, 19.113, 19.168], [7.244, 14.745, 19.168], [7.244, 27.85, 19.168], [5.8, 23.016, 21.384], [5.8, 18.648, 21.384], [5.8, 14.28, 21.384], [5.8, 27.384, 21.384], [2.912, 23.016, 21.384], [2.912, 18.648, 21.384], [2.912, 14.28, 21.384], [2.912, 27.384, 21.384], [4.356, 20.832, 21.384], [4.356, 16.464, 21.384], [4.356, 12.095, 21.384], [4.356, 25.2, 21.384], [7.244, 20.832, 21.384], [7.244, 16.464, 21.384], [7.244, 12.095, 21.384], [7.244, 25.2, 21.384]]}, "run_times": ["search of a film's placings with PET-MAD (124 atoms): 108 s on 16 vCPUs (AMD EPYC).", "r²SCAN+rVV10 relaxation of a slab, 5 runs (60 to 124 atoms): 65 to 922 s each on 16 vCPUs (AMD EPYC, Intel Xeon).", "r²SCAN+rVV10 levels of a slab (124 atoms): 259 s on 16 vCPUs (AMD EPYC)."]}